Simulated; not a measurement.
{"material": "amorphous Zn₀.₉Al₀.₁O₁.₀₅ on 4H-SiC", "family": "amorphous insulators on GaN and silicon carbide", "design": {"channel": "4H-SiC", "host": "Zn", "guest": "Al", "share": 0.1, "nitrogen": 0}, "what": "one periodic stack of amorphous Zn₀.₉Al₀.₁O₁.₀₅ and 4H-SiC(0001), with two interfaces", "formula": "Al6Zn57C120H24O78Si120", "method": "Quenched from the melt with the learned potential PET-MAD, and partly relaxed in r²SCAN with the channel's inner planes held. The barriers use this stack's line-up, HSE06 edges for the channel, and dielectric-dependent PBE0 edges for the vibrating glass. The channel is two mirrored halves, whose backs are capped with hydrogen and face each other across a gap.", "check_against_measurements": {"summary": "Barriers for holes were compared with 18 photoemission values from three groups, mostly of simple oxides on GaN. A change of insulator within one group's values was 0.63 eV off, against 1.03 eV for predicting no change, but among the metal oxides alone it was hardly better than predicting no change. Barriers for electrons failed the same check (1.6 eV off, no better than no change), and oxynitrides, the interface's own dipole and the other properties are unchecked.", "properties": {"barrier for holes": {"bar": "missed, with an error in a change of 0.63 eV, where 0.5 was allowed and predicting no change gives 1.03", "least_change_taken_as_resolved": "0.65 eV"}}, "failed": {"barrier for electrons": "an error in a change of 1.63 eV, against a bar of 0.50 and 1.60 for predicting no change"}}, "known_limit": "Against 12 measured cases on GaN and SiC, ten of this method's conduction edges were within about 0.8 eV, as often high as low. MgO's was about 3 eV too low, and that of an oxide of Al and Ti 1.5 eV too high. So a change in the barrier for electrons between insulators was no better than predicting none.", "caveats": ["By our own rule, a cell is partly crystallised if its cations' strongest Bragg peak is over half a perfect crystal's. Glassy ones have 0.15 to 0.4 of it, and some lie between.", "The hybrid's gaps of these glasses can miss those of real films by about 2 eV either way. Silica's is 9.9 eV against a measured 8.9 (Afanas'ev and Stesmans, 2000), and MgO's barriers on GaN are 2.3 eV for holes and 0.1 for electrons, against a measured 1.2 and 2.8 (Supardan and colleagues, 2019)."], "quench_ps": 14.4, "partly_crystallised": false, "strongest_bragg_peak_of_the_cations": 0.33, "barriers_ev": {"electrons": -1.512, "holes": 1.716}, "r2scan_gap_at_one_k_point_ev": 1.508, "largest_force_left_ev_angstrom": 0.073, "structure_from_learned_potential": {"lattice_angstrom": [[9.228, 5.328, 0.0], [-9.228, 5.328, 0.0], [0.0, 0.0, 47.912]], "sites_fractional": [["Si", 0.0026, 0.5059, 0.5727], ["Si", 0.1685, 0.8378, 0.5719], ["Si", 0.0031, 0.0049, 0.5715], ["Si", 0.1703, 0.3388, 0.5716], ["Si", 0.3342, 0.673, 0.572], ["Si", 0.3362, 0.1745, 0.5722], ["Si", 0.5012, 0.5035, 0.5716], ["Si", 0.6695, 0.8374, 0.5727], ["Si", 0.5055, 0.0098, 0.5724], ["Si", 0.6707, 0.3401, 0.573], ["Si", 0.8321, 0.6708, 0.5716], ["Si", 0.8363, 0.1734, 0.5741], ["C", 0.168, 0.6712, 0.5589], ["C", 0.3354, 0.0056, 0.5595], ["C", 0.1689, 0.1718, 0.5586], ["C", 0.3352, 0.5057, 0.5589], ["C", 0.5026, 0.8392, 0.5597], ["C", 0.5036, 0.3381, 0.5588], ["C", 0.6664, 0.6702, 0.5586], ["C", 0.8351, 0.0053, 0.5598], ["C", 0.6717, 0.1739, 0.5595], ["C", 0.836, 0.5049, 0.5592], ["C", 0.0014, 0.8369, 0.559], ["C", 0.0025, 0.3382, 0.5598], ["Si", 0.1666, 0.6672, 0.5195], ["Si", 0.3336, 0.001, 0.5198], ["Si", 0.167, 0.1675, 0.5193], ["Si", 0.3335, 0.501, 0.5194], ["Si", 0.5005, 0.8343, 0.5199], ["Si", 0.5008, 0.334, 0.5195], ["Si", 0.6664, 0.6671, 0.5194], ["Si", 0.8333, 0.0011, 0.5199], ["Si", 0.6678, 0.168, 0.5199], ["Si", 0.8337, 0.5005, 0.5197], ["Si", 0.0002, 0.8337, 0.5195], ["Si", 0.0, 0.3339, 0.5199], ["C", 0.1667, 0.5, 0.5064], ["C", 0.3333, 0.8333, 0.5064], ["C", 0.1667, 1.0, 0.5064], ["C", 0.3333, 0.3333, 0.5064], ["C", 0.5, 0.6667, 0.5064], ["C", 0.5, 0.1667, 0.5064], ["C", 0.6667, 0.5, 0.5064], ["C", 0.8333, 0.8333, 0.5064], ["C", 0.6667, 1.0, 0.5064], ["C", 0.8333, 0.3333, 0.5064], ["C", 0.0, 0.6667, 0.5064], ["C", 0.0, 0.1667, 0.5064], ["Si", 0.1667, 0.5, 0.4669], ["Si", 0.3333, 0.8333, 0.4669], ["Si", 0.1667, 1.0, 0.4669], ["Si", 0.3333, 0.3333, 0.4669], ["Si", 0.5, 0.6667, 0.4669], ["Si", 0.5, 0.1667, 0.4669], ["Si", 0.6667, 0.5, 0.4669], ["Si", 0.8333, 0.8333, 0.4669], ["Si", 0.6667, 1.0, 0.4669], ["Si", 0.8333, 0.3333, 0.4669], ["Si", 0.0, 0.6667, 0.4669], ["Si", 0.0, 0.1667, 0.4669], ["C", 0.1667, 0.6667, 0.4537], ["C", 0.3333, 0.0, 0.4537], ["C", 0.1667, 0.1667, 0.4537], ["C", 0.3333, 0.5, 0.4537], ["C", 0.5, 0.8333, 0.4537], ["C", 0.5, 0.3333, 0.4537], ["C", 0.6667, 0.6667, 0.4537], ["C", 0.8333, 0.0, 0.4537], ["C", 0.6667, 0.1667, 0.4537], ["C", 0.8333, 0.5, 0.4537], ["C", 0.0, 0.8333, 0.4537], ["C", 0.0, 0.3333, 0.4537], ["Si", 0.1667, 0.6667, 0.4143], ["Si", 0.3333, 0.0, 0.4143], ["Si", 0.1667, 0.1667, 0.4143], ["Si", 0.3333, 0.5, 0.4143], ["Si", 0.5, 0.8333, 0.4143], ["Si", 0.5, 0.3333, 0.4143], ["Si", 0.6667, 0.6667, 0.4143], ["Si", 0.8333, 0.0, 0.4143], ["Si", 0.6667, 0.1667, 0.4143], ["Si", 0.8333, 0.5, 0.4143], ["Si", 0.0, 0.8333, 0.4143], ["Si", 0.0, 0.3333, 0.4143], ["C", 1.0, 0.5, 0.4013], ["C", 0.1667, 0.8333, 0.4013], ["C", 0.0, 0.0, 0.4013], ["C", 0.1667, 0.3333, 0.4013], ["C", 0.3333, 0.6667, 0.4013], ["C", 0.3333, 0.1667, 0.4013], ["C", 0.5, 0.5, 0.4013], ["C", 0.6667, 0.8333, 0.4013], ["C", 0.5, 1.0, 0.4013], ["C", 0.6667, 0.3333, 0.4013], ["C", 0.8333, 0.6667, 0.4013], ["C", 0.8333, 0.1667, 0.4013], ["Si", 1.0, 0.5, 0.3618], ["Si", 0.1667, 0.8333, 0.3618], ["Si", 0.0, 0.0, 0.3618], ["Si", 0.1667, 0.3333, 0.3618], ["Si", 0.3333, 0.6667, 0.3618], ["Si", 0.3333, 0.1667, 0.3618], ["Si", 0.5, 0.5, 0.3618], ["Si", 0.6667, 0.8333, 0.3618], ["Si", 0.5, 1.0, 0.3618], ["Si", 0.6667, 0.3333, 0.3618], ["Si", 0.8333, 0.6667, 0.3618], ["Si", 0.8333, 0.1667, 0.3618], ["C", 0.1667, 0.6667, 0.3486], ["C", 0.3333, 0.0, 0.3486], ["C", 0.1667, 0.1667, 0.3486], ["C", 0.3333, 0.5, 0.3486], ["C", 0.5, 0.8333, 0.3486], ["C", 0.5, 0.3333, 0.3486], ["C", 0.6667, 0.6667, 0.3486], ["C", 0.8333, 0.0, 0.3486], ["C", 0.6667, 0.1667, 0.3486], ["C", 0.8333, 0.5, 0.3486], ["C", 0.0, 0.8333, 0.3486], ["C", 0.0, 0.3333, 0.3486], ["H", 0.1667, 0.6667, 0.3263], ["H", 0.3333, 0.0, 0.3263], ["H", 0.1667, 0.1667, 0.3263], ["H", 0.3333, 0.5, 0.3263], ["H", 0.5, 0.8333, 0.3263], ["H", 0.5, 0.3333, 0.3263], ["H", 0.6667, 0.6667, 0.3263], ["H", 0.8333, 0.0, 0.3263], ["H", 0.6667, 0.1667, 0.3263], ["H", 0.8333, 0.5, 0.3263], ["H", 0.0, 0.8333, 0.3263], ["H", 0.0, 0.3333, 0.3263], ["Si", 0.9961, 0.4965, 0.9995], ["Si", 0.1664, 0.8375, 0.0016], ["Si", 0.9957, 0.9972, 0.0005], ["Si", 0.1645, 0.3359, 0.0005], ["Si", 0.3288, 0.6685, 0.9994], ["Si", 0.3296, 0.1681, 0.9996], ["Si", 0.5001, 0.503, 0.9984], ["Si", 0.6633, 0.8335, 0.9986], ["Si", 0.4972, 0.0026, 0.9991], ["Si", 0.6643, 0.3343, 0.9989], ["Si", 0.8347, 0.6706, 0.9992], ["Si", 0.8291, 0.1653, 1.0], ["C", 0.1626, 0.6667, 0.0127], ["C", 0.3324, 0.0029, 0.0134], ["C", 0.1627, 0.1663, 0.013], ["C", 0.3337, 0.5034, 0.0125], ["C", 0.4974, 0.8345, 0.0122], ["C", 0.4977, 0.3351, 0.0121], ["C", 0.6668, 0.6684, 0.0123], ["C", 0.83, 0.9989, 0.0127], ["C", 0.6644, 0.1681, 0.0127], ["C", 0.8314, 0.5015, 0.0121], ["C", 0.9985, 0.8339, 0.0137], ["C", 0.996, 0.3323, 0.0134], ["Si", 0.166, 0.6664, 0.0524], ["Si", 0.3336, 0.0008, 0.0526], ["Si", 0.166, 0.1665, 0.0525], ["Si", 0.334, 0.5009, 0.0521], ["Si", 0.4997, 0.8335, 0.052], ["Si", 0.4997, 0.3339, 0.052], ["Si", 0.6666, 0.6669, 0.052], ["Si", 0.8326, 0.9997, 0.0523], ["Si", 0.6662, 0.167, 0.0522], ["Si", 0.8328, 0.5002, 0.052], ["Si", 0.9994, 0.8332, 0.0529], ["Si", 0.9991, 0.3331, 0.0526], ["C", 0.1667, 0.5, 0.0656], ["C", 0.3333, 0.8333, 0.0656], ["C", 0.1667, 1.0, 0.0656], ["C", 0.3333, 0.3333, 0.0656], ["C", 0.5, 0.6667, 0.0656], ["C", 0.5, 0.1667, 0.0656], ["C", 0.6667, 0.5, 0.0656], ["C", 0.8333, 0.8333, 0.0656], ["C", 0.6667, 1.0, 0.0656], ["C", 0.8333, 0.3333, 0.0656], ["C", 0.0, 0.6667, 0.0656], ["C", 0.0, 0.1667, 0.0656], ["Si", 0.1667, 0.5, 0.1051], ["Si", 0.3333, 0.8333, 0.1051], ["Si", 0.1667, 1.0, 0.1051], ["Si", 0.3333, 0.3333, 0.1051], ["Si", 0.5, 0.6667, 0.1051], ["Si", 0.5, 0.1667, 0.1051], ["Si", 0.6667, 0.5, 0.1051], ["Si", 0.8333, 0.8333, 0.1051], ["Si", 0.6667, 1.0, 0.1051], ["Si", 0.8333, 0.3333, 0.1051], ["Si", 0.0, 0.6667, 0.1051], ["Si", 0.0, 0.1667, 0.1051], ["C", 0.1667, 0.6667, 0.1183], ["C", 0.3333, 0.0, 0.1183], ["C", 0.1667, 0.1667, 0.1183], ["C", 0.3333, 0.5, 0.1183], ["C", 0.5, 0.8333, 0.1183], ["C", 0.5, 0.3333, 0.1183], ["C", 0.6667, 0.6667, 0.1183], ["C", 0.8333, 0.0, 0.1183], ["C", 0.6667, 0.1667, 0.1183], ["C", 0.8333, 0.5, 0.1183], ["C", 0.0, 0.8333, 0.1183], ["C", 0.0, 0.3333, 0.1183], ["Si", 0.1667, 0.6667, 0.1577], ["Si", 0.3333, 0.0, 0.1577], ["Si", 0.1667, 0.1667, 0.1577], ["Si", 0.3333, 0.5, 0.1577], ["Si", 0.5, 0.8333, 0.1577], ["Si", 0.5, 0.3333, 0.1577], ["Si", 0.6667, 0.6667, 0.1577], ["Si", 0.8333, 0.0, 0.1577], ["Si", 0.6667, 0.1667, 0.1577], ["Si", 0.8333, 0.5, 0.1577], ["Si", 0.0, 0.8333, 0.1577], ["Si", 0.0, 0.3333, 0.1577], ["C", 1.0, 0.5, 0.1707], ["C", 0.1667, 0.8333, 0.1707], ["C", 0.0, 0.0, 0.1707], ["C", 0.1667, 0.3333, 0.1707], ["C", 0.3333, 0.6667, 0.1707], ["C", 0.3333, 0.1667, 0.1707], ["C", 0.5, 0.5, 0.1707], ["C", 0.6667, 0.8333, 0.1707], ["C", 0.5, 1.0, 0.1707], ["C", 0.6667, 0.3333, 0.1707], ["C", 0.8333, 0.6667, 0.1707], ["C", 0.8333, 0.1667, 0.1707], ["Si", 1.0, 0.5, 0.2102], ["Si", 0.1667, 0.8333, 0.2102], ["Si", 0.0, 0.0, 0.2102], ["Si", 0.1667, 0.3333, 0.2102], ["Si", 0.3333, 0.6667, 0.2102], ["Si", 0.3333, 0.1667, 0.2102], ["Si", 0.5, 0.5, 0.2102], ["Si", 0.6667, 0.8333, 0.2102], ["Si", 0.5, 1.0, 0.2102], ["Si", 0.6667, 0.3333, 0.2102], ["Si", 0.8333, 0.6667, 0.2102], ["Si", 0.8333, 0.1667, 0.2102], ["C", 0.1667, 0.6667, 0.2234], ["C", 0.3333, 0.0, 0.2234], ["C", 0.1667, 0.1667, 0.2234], ["C", 0.3333, 0.5, 0.2234], ["C", 0.5, 0.8333, 0.2234], ["C", 0.5, 0.3333, 0.2234], ["C", 0.6667, 0.6667, 0.2234], ["C", 0.8333, 0.0, 0.2234], ["C", 0.6667, 0.1667, 0.2234], ["C", 0.8333, 0.5, 0.2234], ["C", 0.0, 0.8333, 0.2234], ["C", 0.0, 0.3333, 0.2234], ["H", 0.1667, 0.6667, 0.2457], ["H", 0.3333, 0.0, 0.2457], ["H", 0.1667, 0.1667, 0.2457], ["H", 0.3333, 0.5, 0.2457], ["H", 0.5, 0.8333, 0.2457], ["H", 0.5, 0.3333, 0.2457], ["H", 0.6667, 0.6667, 0.2457], ["H", 0.8333, 0.0, 0.2457], ["H", 0.6667, 0.1667, 0.2457], ["H", 0.8333, 0.5, 0.2457], ["H", 0.0, 0.8333, 0.2457], ["H", 0.0, 0.3333, 0.2457], ["O", 0.1708, 0.0201, 0.8221], ["O", 0.3197, 0.6724, 0.965], ["Zn", 0.6398, 0.2366, 0.697], ["O", 0.6637, 0.4954, 0.9048], ["Al", 0.3386, 0.3452, 0.6289], ["O", 0.2399, 0.7342, 0.6894], ["O", 0.1182, 0.9764, 0.9191], ["Zn", 0.4285, 0.5591, 0.8366], ["Zn", 0.1568, 0.1743, 0.9474], ["O", 0.4741, 0.7012, 0.7164], ["O", 0.4585, 0.0857, 0.9113], ["O", 0.0205, 0.1936, 0.9216], ["Al", 0.758, 0.1005, 0.8887], ["O", 0.854, 0.8542, 0.8121], ["O", 0.3274, 0.0073, 0.6513], ["Zn", 0.1158, 0.3358, 0.7449], ["Al", 0.9895, 0.9415, 0.8376], ["O", 0.0082, 0.5134, 0.6072], ["Zn", 0.0978, 0.824, 0.8899], ["Zn", 0.0132, 0.8485, 0.7247], ["Zn", 0.1103, 0.7416, 0.7755], ["Zn", 0.1562, 0.0589, 0.7808], ["Zn", 0.6772, 0.857, 0.8074], ["O", 0.0581, 0.4703, 0.724], ["O", 0.7343, 0.0554, 0.8024], ["Zn", 0.4856, 0.4958, 0.6793], ["Zn", 0.6615, 0.1341, 0.8298], ["O", 0.4926, 0.497, 0.6059], ["Zn", 0.0336, 0.582, 0.6831], ["Zn", 0.1464, 0.568, 0.8242], ["Zn", 0.0497, 0.3304, 0.6892], ["Zn", 0.9917, 0.686, 0.6265], ["Zn", 0.9923, 0.039, 0.687], ["O", 0.1685, 0.8357, 0.6066], ["O", 0.039, 0.8733, 0.7641], ["Zn", 0.3566, 0.8668, 0.6282], ["O", 0.0341, 0.6999, 0.9221], ["O", 0.8507, 0.6848, 0.9643], ["O", 0.8452, 0.1844, 0.6085], ["Zn", 0.1607, 0.0042, 0.6319], ["Zn", 0.0108, 0.1737, 0.6289], ["Zn", 0.8286, 0.9993, 0.9431], ["O", 0.7387, 0.4472, 0.8499], ["Al", 0.4443, 0.004, 0.8795], ["Zn", 0.5513, 0.3251, 0.831], ["Zn", 0.1833, 0.5094, 0.6298], ["O", 0.7031, 0.3214, 0.7331], ["O", 0.981, 0.8367, 0.6536], ["O", 0.6611, 0.8346, 0.9643], ["Zn", 0.5682, 0.2605, 0.763], ["Al", 0.8488, 0.7002, 0.6775], ["O", 0.3303, 0.6776, 0.6066], ["Zn", 0.5078, 0.6823, 0.6292], ["Zn", 0.2871, 0.9327, 0.6915], ["O", 0.3604, 0.2079, 0.7661], ["Zn", 0.6921, 0.0387, 0.6442], ["O", 0.588, 0.6373, 0.8636], ["O", 0.6759, 0.3478, 0.6074], ["O", 0.1638, 0.8454, 0.9668], ["O", 0.9885, 0.9778, 0.9655], ["O", 0.3136, 0.2829, 0.8827], ["O", 0.3991, 0.3718, 0.8221], ["O", 0.5836, 0.9652, 0.8743], ["Zn", 0.8367, 0.8626, 0.6313], ["Zn", 0.1144, 0.1371, 0.8944], ["Zn", 0.1516, 0.6617, 0.9467], ["O", 0.8638, 0.5521, 0.6561], ["O", 0.6432, 0.278, 0.8007], ["O", 0.4811, 0.7172, 0.8114], ["O", 0.6831, 0.2087, 0.6591], ["O", 0.8225, 0.2095, 0.8586], ["Zn", 0.7296, 0.3674, 0.8878], ["O", 0.4622, 0.0995, 0.8466], ["Zn", 0.8455, 0.3635, 0.6359], ["O", 0.1899, 0.1983, 0.6509], ["O", 0.3367, 0.1908, 0.6061], ["Zn", 0.8875, 0.4957, 0.7377], ["Zn", 0.7686, 0.6322, 0.8652], ["O", 0.8481, 0.8412, 0.7025], ["Zn", 0.3279, 0.0226, 0.9415], ["O", 0.9299, 0.6512, 0.7077], ["O", 0.6656, 0.3389, 0.9647], ["O", 0.2214, 0.5041, 0.8541], ["Zn", 0.2845, 0.9253, 0.8316], ["Zn", 0.6702, 0.5081, 0.6318], ["Zn", 0.5148, 0.1816, 0.6322], ["O", 0.0355, 0.4267, 0.659], ["O", 0.7744, 0.9586, 0.9048], ["O", 0.5132, 0.5172, 0.964], ["O", 0.6725, 0.8318, 0.6069], ["O", 0.43, 0.6425, 0.9069], ["O", 0.1606, 0.3367, 0.9669], ["Zn", 0.3643, 0.7053, 0.7819], ["Zn", 0.6311, 0.1679, 0.9416], ["O", 0.9013, 0.5805, 0.7766], ["Zn", 0.4748, 0.5408, 0.7418], ["O", 0.1999, 0.7499, 0.8119], ["O", 0.5126, 0.0245, 0.6063], ["O", 0.3154, 0.1639, 0.9655], ["O", 0.1816, 0.3429, 0.6065], ["Zn", 0.299, 0.662, 0.8815], ["O", 0.3542, 0.5093, 0.65], ["Zn", 0.8354, 0.7318, 0.7784], ["Zn", 0.2522, 0.6469, 0.7266], ["O", 0.413, 0.395, 0.7135], ["O", 0.2776, 0.8337, 0.8742], ["O", 0.6612, 0.6893, 0.7584], ["O", 0.0497, 0.2022, 0.7137], ["O", 0.9568, 0.8075, 0.8628], ["O", 0.5113, 0.8532, 0.6499], ["Zn", 0.6095, 0.7976, 0.8871], ["O", 0.8238, 0.672, 0.6056], ["Zn", 0.0236, 0.2986, 0.8497], ["O", 0.4895, 0.0119, 0.9653], ["O", 0.9895, 0.3826, 0.813], ["O", 0.6711, 0.6448, 0.6624], ["Zn", 0.6795, 0.5077, 0.9448], ["O", 0.0393, 0.1165, 0.854], ["O", 0.2812, 0.7728, 0.7564], ["O", 0.4358, 0.128, 0.7038], ["Zn", 0.988, 0.3227, 0.9447], ["Al", 0.0137, 0.8292, 0.9452], ["Zn", 0.4838, 0.6715, 0.9462], ["Zn", 0.4332, 0.7537, 0.6822], ["O", 0.1597, 0.0166, 0.7043], ["O", 0.0965, 0.2096, 0.7789], ["Zn", 0.3155, 0.3512, 0.7853], ["Zn", 0.9264, 0.1865, 0.7953], ["Zn", 0.261, 0.2081, 0.8455], ["Zn", 0.6808, 0.783, 0.7228], ["Zn", 0.4719, 0.4693, 0.892], ["O", 0.7669, 0.2413, 0.911], ["O", 0.0081, 0.0076, 0.6057], ["O", 0.3001, 0.4974, 0.7638], ["O", 0.483, 0.3425, 0.6509], ["Zn", 0.3339, 0.1801, 0.6744], ["O", 0.0, 0.4877, 0.9653], ["Zn", 0.3153, 0.1915, 0.7261], ["O", 0.8225, 0.1582, 0.9655], ["O", 0.8676, 0.0366, 0.6555], ["Zn", 0.8391, 0.4376, 0.8069]]}, "structure_after_r2scan": {"lattice_angstrom": [[9.228, 5.328, 0.0], [-9.228, 5.328, 0.0], [0.0, 0.0, 47.912]], "sites_fractional": [["Si", 0.002, 0.5012, 0.5723], ["Si", 0.1673, 0.8331, 0.5717], ["Si", 0.0019, 0.0002, 0.5715], ["Si", 0.1692, 0.3335, 0.5715], ["Si", 0.3325, 0.6678, 0.5717], ["Si", 0.3346, 0.1692, 0.5718], ["Si", 0.4995, 0.4984, 0.5715], ["Si", 0.6686, 0.8335, 0.5725], ["Si", 0.5039, 0.0044, 0.5723], ["Si", 0.6691, 0.3348, 0.5726], ["Si", 0.8308, 0.6662, 0.5715], ["Si", 0.8359, 0.169, 0.5738], ["C", 0.1671, 0.6673, 0.5587], ["C", 0.3343, 0.0013, 0.5594], ["C", 0.1676, 0.1673, 0.5585], ["C", 0.3341, 0.5013, 0.5589], ["C", 0.5014, 0.8348, 0.5597], ["C", 0.5023, 0.3339, 0.5589], ["C", 0.6651, 0.666, 0.5587], ["C", 0.8344, 0.0015, 0.5597], ["C", 0.6704, 0.1693, 0.5595], ["C", 0.8349, 0.5008, 0.5593], ["C", 0.0001, 0.8328, 0.5589], ["C", 0.0021, 0.3343, 0.5596], ["Si", 0.1666, 0.6666, 0.5194], ["Si", 0.3334, 0.0002, 0.5197], ["Si", 0.1667, 0.1667, 0.5193], ["Si", 0.3334, 0.5002, 0.5194], ["Si", 0.5003, 0.8336, 0.5198], ["Si", 0.5007, 0.3334, 0.5195], ["Si", 0.6661, 0.6663, 0.5194], ["Si", 0.8332, 0.0004, 0.5199], ["Si", 0.6676, 0.1672, 0.5199], ["Si", 0.8335, 0.4999, 0.5197], ["Si", 1.0, 0.833, 0.5195], ["Si", 0.0001, 0.3332, 0.5198], ["C", 0.1667, 0.5, 0.5064], ["C", 0.3333, 0.8333, 0.5064], ["C", 0.1667, 1.0, 0.5064], ["C", 0.3333, 0.3333, 0.5064], ["C", 0.5, 0.6667, 0.5064], ["C", 0.5, 0.1667, 0.5064], ["C", 0.6667, 0.5, 0.5064], ["C", 0.8333, 0.8333, 0.5064], ["C", 0.6667, 1.0, 0.5064], ["C", 0.8333, 0.3333, 0.5064], ["C", 0.0, 0.6667, 0.5064], ["C", 0.0, 0.1667, 0.5064], ["Si", 0.1667, 0.5, 0.4669], ["Si", 0.3333, 0.8333, 0.4669], ["Si", 0.1667, 1.0, 0.4669], ["Si", 0.3333, 0.3333, 0.4669], ["Si", 0.5, 0.6667, 0.4669], ["Si", 0.5, 0.1667, 0.4669], ["Si", 0.6667, 0.5, 0.4669], ["Si", 0.8333, 0.8333, 0.4669], ["Si", 0.6667, 1.0, 0.4669], ["Si", 0.8333, 0.3333, 0.4669], ["Si", 0.0, 0.6667, 0.4669], ["Si", 0.0, 0.1667, 0.4669], ["C", 0.1667, 0.6667, 0.4537], ["C", 0.3333, 0.0, 0.4537], ["C", 0.1667, 0.1667, 0.4537], ["C", 0.3333, 0.5, 0.4537], ["C", 0.5, 0.8333, 0.4537], ["C", 0.5, 0.3333, 0.4537], ["C", 0.6667, 0.6667, 0.4537], ["C", 0.8333, 0.0, 0.4537], ["C", 0.6667, 0.1667, 0.4537], ["C", 0.8333, 0.5, 0.4537], ["C", 0.0, 0.8333, 0.4537], ["C", 0.0, 0.3333, 0.4537], ["Si", 0.1667, 0.6667, 0.4143], ["Si", 0.3333, 0.0, 0.4143], ["Si", 0.1667, 0.1667, 0.4143], ["Si", 0.3333, 0.5, 0.4143], ["Si", 0.5, 0.8333, 0.4143], ["Si", 0.5, 0.3333, 0.4143], ["Si", 0.6667, 0.6667, 0.4143], ["Si", 0.8333, 0.0, 0.4143], ["Si", 0.6667, 0.1667, 0.4143], ["Si", 0.8333, 0.5, 0.4143], ["Si", 0.0, 0.8333, 0.4143], ["Si", 0.0, 0.3333, 0.4143], ["C", 1.0, 0.5, 0.4013], ["C", 0.1667, 0.8333, 0.4013], ["C", 0.0, 0.0, 0.4013], ["C", 0.1667, 0.3333, 0.4013], ["C", 0.3333, 0.6667, 0.4013], ["C", 0.3333, 0.1667, 0.4013], ["C", 0.5, 0.5, 0.4013], ["C", 0.6667, 0.8333, 0.4013], ["C", 0.5, 1.0, 0.4013], ["C", 0.6667, 0.3333, 0.4013], ["C", 0.8333, 0.6667, 0.4013], ["C", 0.8333, 0.1667, 0.4013], ["Si", 1.0, 0.5, 0.3618], ["Si", 0.1667, 0.8333, 0.3618], ["Si", 0.0, 0.0, 0.3618], ["Si", 0.1667, 0.3333, 0.3618], ["Si", 0.3333, 0.6667, 0.3618], ["Si", 0.3333, 0.1667, 0.3618], ["Si", 0.5, 0.5, 0.3618], ["Si", 0.6667, 0.8333, 0.3618], ["Si", 0.5, 1.0, 0.3618], ["Si", 0.6667, 0.3333, 0.3618], ["Si", 0.8333, 0.6667, 0.3618], ["Si", 0.8333, 0.1667, 0.3618], ["C", 0.1667, 0.6667, 0.3486], ["C", 0.3333, 0.0, 0.3486], ["C", 0.1667, 0.1667, 0.3486], ["C", 0.3333, 0.5, 0.3486], ["C", 0.5, 0.8333, 0.3486], ["C", 0.5, 0.3333, 0.3486], ["C", 0.6667, 0.6667, 0.3486], ["C", 0.8333, 0.0, 0.3486], ["C", 0.6667, 0.1667, 0.3486], ["C", 0.8333, 0.5, 0.3486], ["C", 0.0, 0.8333, 0.3486], ["C", 0.0, 0.3333, 0.3486], ["H", 0.1667, 0.6667, 0.3263], ["H", 0.3333, 0.0, 0.3263], ["H", 0.1667, 0.1667, 0.3263], ["H", 0.3333, 0.5, 0.3263], ["H", 0.5, 0.8333, 0.3263], ["H", 0.5, 0.3333, 0.3263], ["H", 0.6667, 0.6667, 0.3263], ["H", 0.8333, 0.0, 0.3263], ["H", 0.6667, 0.1667, 0.3263], ["H", 0.8333, 0.5, 0.3263], ["H", 0.0, 0.8333, 0.3263], ["H", 0.0, 0.3333, 0.3263], ["Si", 0.9966, 0.4935, 0.9998], ["Si", 0.1667, 0.8348, 0.0013], ["Si", 0.9966, 0.9943, 0.0006], ["Si", 0.1668, 0.3337, 0.0006], ["Si", 0.3293, 0.6662, 0.9998], ["Si", 0.3305, 0.1654, 0.9992], ["Si", 0.5003, 0.5006, 0.9991], ["Si", 0.6633, 0.8309, 0.9988], ["Si", 0.4966, 0.9996, 0.9991], ["Si", 0.6654, 0.3327, 0.9997], ["Si", 0.8348, 0.6681, 0.9995], ["Si", 0.8314, 0.1627, 0.0009], ["C", 0.163, 0.6647, 0.0128], ["C", 0.3327, 0.0007, 0.0132], ["C", 0.1641, 0.1641, 0.0128], ["C", 0.3339, 0.5013, 0.0127], ["C", 0.4977, 0.8329, 0.0122], ["C", 0.4979, 0.3324, 0.0122], ["C", 0.6671, 0.6666, 0.0125], ["C", 0.8308, 0.996, 0.0129], ["C", 0.6651, 0.1653, 0.0128], ["C", 0.8324, 0.4997, 0.0124], ["C", 0.9994, 0.8316, 0.0137], ["C", 0.998, 0.3301, 0.0136], ["Si", 0.1659, 0.666, 0.0524], ["Si", 0.3336, 0.0004, 0.0525], ["Si", 0.1662, 0.166, 0.0524], ["Si", 0.3339, 0.5006, 0.0523], ["Si", 0.4997, 0.8332, 0.052], ["Si", 0.4994, 0.3332, 0.052], ["Si", 0.6668, 0.6667, 0.0521], ["Si", 0.8327, 0.9989, 0.0525], ["Si", 0.6661, 0.1663, 0.0523], ["Si", 0.8331, 0.5001, 0.0522], ["Si", 0.9996, 0.8328, 0.0529], ["Si", 0.9995, 0.3327, 0.0527], ["C", 0.1667, 0.5, 0.0656], ["C", 0.3333, 0.8333, 0.0656], ["C", 0.1667, 1.0, 0.0656], ["C", 0.3333, 0.3333, 0.0656], ["C", 0.5, 0.6667, 0.0656], ["C", 0.5, 0.1667, 0.0656], ["C", 0.6667, 0.5, 0.0656], ["C", 0.8333, 0.8333, 0.0656], ["C", 0.6667, 1.0, 0.0656], ["C", 0.8333, 0.3333, 0.0656], ["C", 0.0, 0.6667, 0.0656], ["C", 0.0, 0.1667, 0.0656], ["Si", 0.1667, 0.5, 0.1051], ["Si", 0.3333, 0.8333, 0.1051], ["Si", 0.1667, 1.0, 0.1051], ["Si", 0.3333, 0.3333, 0.1051], ["Si", 0.5, 0.6667, 0.1051], ["Si", 0.5, 0.1667, 0.1051], ["Si", 0.6667, 0.5, 0.1051], ["Si", 0.8333, 0.8333, 0.1051], ["Si", 0.6667, 1.0, 0.1051], ["Si", 0.8333, 0.3333, 0.1051], ["Si", 0.0, 0.6667, 0.1051], ["Si", 0.0, 0.1667, 0.1051], ["C", 0.1667, 0.6667, 0.1183], ["C", 0.3333, 0.0, 0.1183], ["C", 0.1667, 0.1667, 0.1183], ["C", 0.3333, 0.5, 0.1183], ["C", 0.5, 0.8333, 0.1183], ["C", 0.5, 0.3333, 0.1183], ["C", 0.6667, 0.6667, 0.1183], ["C", 0.8333, 0.0, 0.1183], ["C", 0.6667, 0.1667, 0.1183], ["C", 0.8333, 0.5, 0.1183], ["C", 0.0, 0.8333, 0.1183], ["C", 0.0, 0.3333, 0.1183], ["Si", 0.1667, 0.6667, 0.1577], ["Si", 0.3333, 0.0, 0.1577], ["Si", 0.1667, 0.1667, 0.1577], ["Si", 0.3333, 0.5, 0.1577], ["Si", 0.5, 0.8333, 0.1577], ["Si", 0.5, 0.3333, 0.1577], ["Si", 0.6667, 0.6667, 0.1577], ["Si", 0.8333, 0.0, 0.1577], ["Si", 0.6667, 0.1667, 0.1577], ["Si", 0.8333, 0.5, 0.1577], ["Si", 0.0, 0.8333, 0.1577], ["Si", 0.0, 0.3333, 0.1577], ["C", 1.0, 0.5, 0.1707], ["C", 0.1667, 0.8333, 0.1707], ["C", 0.0, 0.0, 0.1707], ["C", 0.1667, 0.3333, 0.1707], ["C", 0.3333, 0.6667, 0.1707], ["C", 0.3333, 0.1667, 0.1707], ["C", 0.5, 0.5, 0.1707], ["C", 0.6667, 0.8333, 0.1707], ["C", 0.5, 1.0, 0.1707], ["C", 0.6667, 0.3333, 0.1707], ["C", 0.8333, 0.6667, 0.1707], ["C", 0.8333, 0.1667, 0.1707], ["Si", 1.0, 0.5, 0.2102], ["Si", 0.1667, 0.8333, 0.2102], ["Si", 0.0, 0.0, 0.2102], ["Si", 0.1667, 0.3333, 0.2102], ["Si", 0.3333, 0.6667, 0.2102], ["Si", 0.3333, 0.1667, 0.2102], ["Si", 0.5, 0.5, 0.2102], ["Si", 0.6667, 0.8333, 0.2102], ["Si", 0.5, 1.0, 0.2102], ["Si", 0.6667, 0.3333, 0.2102], ["Si", 0.8333, 0.6667, 0.2102], ["Si", 0.8333, 0.1667, 0.2102], ["C", 0.1667, 0.6667, 0.2234], ["C", 0.3333, 0.0, 0.2234], ["C", 0.1667, 0.1667, 0.2234], ["C", 0.3333, 0.5, 0.2234], ["C", 0.5, 0.8333, 0.2234], ["C", 0.5, 0.3333, 0.2234], ["C", 0.6667, 0.6667, 0.2234], ["C", 0.8333, 0.0, 0.2234], ["C", 0.6667, 0.1667, 0.2234], ["C", 0.8333, 0.5, 0.2234], ["C", 0.0, 0.8333, 0.2234], ["C", 0.0, 0.3333, 0.2234], ["H", 0.1667, 0.6667, 0.2457], ["H", 0.3333, 0.0, 0.2457], ["H", 0.1667, 0.1667, 0.2457], ["H", 0.3333, 0.5, 0.2457], ["H", 0.5, 0.8333, 0.2457], ["H", 0.5, 0.3333, 0.2457], ["H", 0.6667, 0.6667, 0.2457], ["H", 0.8333, 0.0, 0.2457], ["H", 0.6667, 0.1667, 0.2457], ["H", 0.8333, 0.5, 0.2457], ["H", 0.0, 0.8333, 0.2457], ["H", 0.0, 0.3333, 0.2457], ["O", 0.151, 0.9683, 0.8232], ["O", 0.3212, 0.6693, 0.9652], ["Zn", 0.6319, 0.205, 0.6962], ["O", 0.6281, 0.4619, 0.9082], ["Al", 0.3336, 0.3304, 0.6287], ["O", 0.2293, 0.7031, 0.6869], ["O", 0.1008, 0.9522, 0.9176], ["Zn", 0.4125, 0.5101, 0.8378], ["Zn", 0.1563, 0.167, 0.9475], ["O", 0.4602, 0.6503, 0.713], ["O", 0.4314, 0.0813, 0.9037], ["O", 0.0134, 0.1798, 0.9224], ["Al", 0.7325, 0.0601, 0.8895], ["O", 0.8406, 0.8103, 0.8106], ["O", 0.323, 0.9939, 0.6507], ["Zn", 0.1102, 0.2966, 0.7439], ["Al", 0.9678, 0.8897, 0.838], ["O", 0.0076, 0.5053, 0.6069], ["Zn", 0.0755, 0.7896, 0.8898], ["Zn", 0.0063, 0.8177, 0.7242], ["Zn", 0.1029, 0.6984, 0.7733], ["Zn", 0.1435, 0.0121, 0.7821], ["Zn", 0.6585, 0.8046, 0.8073], ["O", 0.0532, 0.4379, 0.7224], ["O", 0.7185, 0.0049, 0.8018], ["Zn", 0.4838, 0.4712, 0.6801], ["Zn", 0.651, 0.0926, 0.8287], ["O", 0.489, 0.4885, 0.6063], ["Zn", 0.0245, 0.5539, 0.6805], ["Zn", 0.1277, 0.5188, 0.824], ["Zn", 0.0355, 0.2992, 0.6888], ["Zn", 0.9899, 0.6729, 0.6256], ["Zn", 0.9846, 0.0081, 0.6865], ["O", 0.166, 0.8278, 0.6064], ["O", 0.031, 0.8308, 0.7636], ["Zn", 0.3559, 0.8544, 0.6279], ["O", 0.0272, 0.6814, 0.9235], ["O", 0.8492, 0.6802, 0.9646], ["O", 0.8465, 0.1789, 0.6083], ["Zn", 0.1595, 0.9934, 0.631], ["Zn", 0.0054, 0.1626, 0.6294], ["Zn", 0.8301, 0.9875, 0.943], ["O", 0.675, 0.374, 0.8575], ["Al", 0.4215, 0.965, 0.8774], ["Zn", 0.5318, 0.273, 0.8304], ["Zn", 0.1755, 0.4944, 0.6286], ["O", 0.6959, 0.2847, 0.7325], ["O", 0.9763, 0.8197, 0.6538], ["O", 0.6596, 0.8306, 0.9644], ["Zn", 0.5562, 0.2174, 0.7618], ["Al", 0.8447, 0.6772, 0.6769], ["O", 0.3266, 0.6669, 0.6065], ["Zn", 0.504, 0.6714, 0.6268], ["Zn", 0.2829, 0.9041, 0.689], ["O", 0.3499, 0.1626, 0.7665], ["Zn", 0.6826, 0.0128, 0.6468], ["O", 0.5689, 0.602, 0.8645], ["O", 0.6726, 0.3381, 0.6073], ["O", 0.1653, 0.8412, 0.9666], ["O", 0.9909, 0.9736, 0.9656], ["O", 0.2845, 0.2552, 0.8825], ["O", 0.3786, 0.322, 0.8225], ["O", 0.5559, 0.9192, 0.8784], ["Zn", 0.8372, 0.8495, 0.6301], ["Zn", 0.0868, 0.101, 0.8946], ["Zn", 0.1534, 0.6557, 0.9474], ["O", 0.8625, 0.5333, 0.6547], ["O", 0.6341, 0.2391, 0.7995], ["O", 0.4628, 0.6628, 0.811], ["O", 0.6771, 0.1879, 0.6584], ["O", 0.8017, 0.1519, 0.8579], ["Zn", 0.6213, 0.2803, 0.8943], ["O", 0.4476, 0.0448, 0.8428], ["Zn", 0.8391, 0.3409, 0.6339], ["O", 0.1861, 0.1852, 0.651], ["O", 0.3339, 0.1817, 0.6059], ["Zn", 0.8803, 0.4611, 0.7343], ["Zn", 0.7375, 0.5704, 0.8693], ["O", 0.841, 0.8124, 0.7028], ["Zn", 0.346, 0.031, 0.94], ["O", 0.9226, 0.6213, 0.7066], ["O", 0.6688, 0.3346, 0.9655], ["O", 0.1964, 0.4611, 0.8554], ["Zn", 0.2653, 0.8721, 0.8301], ["Zn", 0.6659, 0.4941, 0.6311], ["Zn", 0.5108, 0.1678, 0.6316], ["O", 0.0261, 0.3943, 0.6575], ["O", 0.7685, 0.9287, 0.905], ["O", 0.5115, 0.5116, 0.9648], ["O", 0.6718, 0.8263, 0.6068], ["O", 0.4115, 0.6113, 0.9082], ["O", 0.1671, 0.3334, 0.9668], ["Zn", 0.3494, 0.6536, 0.7812], ["Zn", 0.6642, 0.1662, 0.9477], ["O", 0.8941, 0.5401, 0.7734], ["Zn", 0.4629, 0.4971, 0.7407], ["O", 0.1868, 0.6988, 0.8098], ["O", 0.5091, 0.0137, 0.6063], ["O", 0.3168, 0.1586, 0.9647], ["O", 0.1812, 0.3338, 0.6065], ["Zn", 0.2811, 0.6253, 0.8819], ["O", 0.3516, 0.5021, 0.6511], ["Zn", 0.8248, 0.6904, 0.7768], ["Zn", 0.2461, 0.6157, 0.7237], ["O", 0.3994, 0.3488, 0.7123], ["O", 0.2546, 0.794, 0.8735], ["O", 0.6494, 0.6472, 0.7566], ["O", 0.0294, 0.1664, 0.7131], ["O", 0.9254, 0.7522, 0.863], ["O", 0.502, 0.8312, 0.6508], ["Zn", 0.6001, 0.762, 0.8884], ["O", 0.8218, 0.6646, 0.6058], ["Zn", 0.0031, 0.2556, 0.8513], ["O", 0.4912, 0.0102, 0.9648], ["O", 0.9762, 0.3313, 0.8116], ["O", 0.666, 0.6191, 0.6631], ["Zn", 0.6782, 0.503, 0.9464], ["O", 0.0193, 0.068, 0.8535], ["O", 0.2764, 0.73, 0.7553], ["O", 0.43, 0.0925, 0.7037], ["Zn", 0.9985, 0.319, 0.9459], ["Al", 0.0135, 0.8185, 0.9454], ["Zn", 0.4813, 0.6622, 0.9468], ["Zn", 0.4009, 0.6827, 0.6771], ["O", 0.1529, 0.9852, 0.7039], ["O", 0.0852, 0.1621, 0.7785], ["Zn", 0.3011, 0.3043, 0.7858], ["Zn", 0.914, 0.1258, 0.796], ["Zn", 0.2383, 0.1635, 0.8464], ["Zn", 0.666, 0.7441, 0.7212], ["Zn", 0.4411, 0.4379, 0.8946], ["O", 0.7325, 0.1952, 0.9108], ["O", 0.0069, 0.0001, 0.6058], ["O", 0.2894, 0.4487, 0.7633], ["O", 0.4765, 0.3253, 0.6507], ["Zn", 0.3301, 0.1633, 0.6753], ["O", 0.0007, 0.4806, 0.9656], ["Zn", 0.3068, 0.1457, 0.727], ["O", 0.8286, 0.1543, 0.9663], ["O", 0.8626, 0.0175, 0.6555], ["Zn", 0.8345, 0.3779, 0.7977]]}, "definitions": "The barrier for holes is the channel's valence edge less the insulator's, and that for electrons is the insulator's conduction edge less the channel's. By our own rule, the glass's valence edge passes over one filled level for every 20 anions, which in oxides usually puts it 0.2 to 0.7 eV under the highest, and with nitrogen can put it further. Its conduction edge passes over up to as many empty levels that are spread over fewer than ten atoms.", "run_times": ["r²SCAN and HSE06 on the channel's crystal (8 atoms): 8 s on 16 vCPUs (Intel Xeon).", "melt, quench and vibrations of the glass with PET-MAD, 6 runs (131 atoms): 2,830 to 7,394 s each on 4 vCPUs (AMD EPYC).", "r²SCAN relaxation of the glass in the DFT code, 6 runs (131 atoms): 247 to 919 s each on 16 vCPUs (AMD EPYC).", "levels of the glass in the DFT code, once with HSE06 and twice with dielectric-dependent PBE0, 6 runs (131 atoms): 426 to 666 s each on 16 vCPUs (AMD EPYC).", "melt and quench of the insulator on the channel with PET-MAD, 10 runs (309 atoms): 797 to 2,002 s each on 16 vCPUs (AMD EPYC, Intel Xeon).", "r²SCAN relaxation of the stack in the DFT code, 10 runs (405 atoms): 226 to 1,114 s each on 16 vCPUs (AMD EPYC, Intel Xeon)."]}